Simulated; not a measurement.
{"formula": "ZnMn2GaO6", "space_group": "P1", "property": "refractive index and optical absorption", "method": {"name": "r²SCAN+U by independent particles, moved to HSE06's gap, without excitons, local fields, phonons or spin–orbit coupling", "program": "dft", "known_error": "We have no test on magnets, and in our tests on 54 other crystals with direct gaps over 1.2 eV, it missed the refractive index measured below the gap by 3% on average."}, "notes": ["HSE06 can hold up moments and open a false gap in a compound that is really a metal, as many with one d electron or a mixed valence are.", "The onsets share the error of HSE06's gap. In our tests on 44 magnetic insulators of 3d metals, HSE06 missed the measured gap, mostly an edge of absorption, by 0.7 eV on average, and was usually too wide.", "Coordinates of k are in the reciprocal axes of the conventional cell.", "The remaining notes are on the crystal's structure and ground state.", "In our tests on oxides, the gap in r²SCAN with a U missed measured ones by 0.5 eV on average, and was about as often too wide as too narrow.", "r²SCAN+U can choose the wrong magnetic order, or give one to a crystal that really has none."], "caution": "Some of these results are doubtful; see the notes after them.", "values": {"refractive_index_at_long_wavelengths": 2.5, "electronic_permittivity": 6.25, "refractive_index_at_589_nm": 2.78, "refractive_index_at_589_nm_by_polarisation": {"at 21° from a": 2.55, "at 11° from c": 2.77, "at 27° from b": 3.01}, "birefringence_at_long_wavelengths": 0.056, "birefringence_at_589_nm": 0.463, "abbe_number": null, "onset_of_direct_absorption_at_1_per_μm_eV": 1.65, "onset_above_band_gap_eV": 0.39, "onset_of_direct_absorption_at_10_per_μm_eV": 2.26, "direct_absorption_at_589_nm_per_μm": 5.7, "efficiency_of_an_ideal_solar_cell_0.5_μm_thick_by_direct_absorption_percent": 20.8}, "structure": {"cell": {"a": 4.926, "b": 5.023, "c": 5.25, "alpha": 116.25, "beta": 89.98, "gamma": 118.61}, "sites": [["Zn", "1a", 0, 0, 0], ["Mn", "1a", 0.2701, 0.5363, 0.8354], ["Mn", "1a", 0.7782, 0.5542, 0.3584], ["Ga", "1a", 0.4775, 0.9546, 0.4499], ["O", "1a", 0.0602, 0.7175, 0.1374], ["O", "1a", 0.1692, 0.7248, 0.6263], ["O", "1a", 0.4066, 0.4644, 0.1389], ["O", "1a", 0.5422, 0.4151, 0.6179], ["O", "1a", 0.6732, 0.0879, 0.1572], ["O", "1a", 0.8593, 0.0189, 0.6206]], "relaxed_in": "r²SCAN+U (U = 1.7 eV on Mn)", "starting_structure": "a calculated one from the Alexandria database"}, "ground_state": {"method": "r²SCAN+U", "program": "dft", "energy_above_hull_meV_per_atom": 56, "magnetic_order": "ferromagnetic"}, "notes_on_the_results": {"notes": ["Every transition is moved up by 1.23 eV, which makes the least direct gap 1.65 eV, as in HSE06. The band gap in HSE06 is 1.25 eV, and without phonons nothing is absorbed between the two.", "The transition across r²SCAN+U's least direct gap, at a point near k = (0.05, −0.39, 0.14), is weak: its Kane energy 2|p|²/m is 0.16 eV, as a mean over polarisations. No transition at that point up to 3.0 eV higher has a mean Kane energy of 1 eV.", "Some polarisation reaches 1 per μm at 1.65 eV, and at 1.80 eV all of them do, a spread of 0.16 eV. The first polarisation lies nearly perpendicular to the bc plane and the last at 9° from c, 89° apart.", "Up to 9 eV, the mean ε₂, smoothed, has peaks of 2.3 at 2.3 eV, 5.1 at 3.2 eV and 5.6 at 5.6 eV.", "Light of 589 nm lies above the direct gap, so the index there is the real part of a complex one, which we haven't tested and which can change fast with the wavelength. The mean index doesn't rise from 656 nm to 486, where it is 2.76 and 2.65, so it has no Abbe number.", "Sunlight (AM1.5G) offers 37.4 mA/cm² above the band gap of 1.25 eV, of which a film 500 nm thick on a mirror, with no reflection at its front, absorbs 23.9 by direct transitions. With only the radiative loss of a perfect absorber with that gap, a film's efficiency would be 20.8%. With so indirect a gap a real film also absorbs with a phonon's help, as silicon does, and could be far more efficient. That is as uncertain as the absorption near the edge.", "The shift exceeds the gap that it corrects, so the strength of the absorption near the edge is uncertain. Where that absorption is strong, the index is uncertain too, even at long wavelengths. In a magnet one shift for all transitions is crude, and those within an ion's own shell, which colour many such crystals, are missing.", "The remaining notes are on the crystal's structure and ground state.", "The gap depends on the magnetic order: on the k-points of the final runs in r²SCAN+U, an order with opposed spins at +9.2 meV per Mn has a gap about 0.5 eV wider than the given order's."]}, "run_times": {"this_property": ["HSE06 single point with band energies (10 atoms, 80 k-points, bands at 4 k-points, spin-polarised): 38 s on 16 vCPUs (AMD EPYC).", "r²SCAN+U single point with independent-particle optics, 2 runs (10 atoms, 384 k-points, spin-polarised): 66 s (1 k-point for the optics, 22 empty bands) and 6.3 min (35 empty bands) on 16 vCPUs (AMD EPYC).", "Together these used 2.2 vCPU-hours."]}}